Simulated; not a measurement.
{"formula": "C16H17IO3", "space_group": "P-1", "property": "relaxed structure and formation energy", "method": {"name": "r²SCAN+rVV10", "program": "dft", "known_error": "On molecular and organic crystals with hydrogen in our tests, none with a Hubbard U, it put 14 formation energies 0.1 eV per atom below their measured enthalpies, and made volumes 5% too small, on average. Its competing phases and elements may have used any of our builds. Put on one zero, their energies agreed within 0.13 meV per atom in nine of ten, but about one magnetic run in fifty ended in another state."}, "notes": ["The values with spin–orbit coupling rest on a further run, with no atom moved. All the others leave it out.", "The hull is built from a list of measured and predicted phases of these elements, in the same method. Most of those were relaxed by a learned potential and then loosely by DFT, which in a few left the potential's cell as it was.", "The formation energy leaves out zero-point energy, which matters with so much hydrogen.", "The cohesive energy is relative to free atoms, and not to free molecules.", "An organic compound can lie far above the hull and still keep, since its bonds change only over high barriers.", "The groups are judged by their atoms' distances, and leave out bonds to metals.", "A label such as C1 counts that element's sites, in the structure's order.", "The formation energy is relative to graphite, H₂ molecules, O₂ molecules and solid I₂.", "Our list of phases has no other structure of this formula, so none was compared.", "In a crystal of molecules, the gap in r²SCAN+rVV10 was typically 35 to 45% narrower than by G₀W₀ in our tests."], "values": {"formation_energy_eV_per_atom": -0.133, "energy_above_hull_meV_per_atom": 228, "cohesive_energy_eV_per_atom": 4.81, "band_gap_eV": 3.23, "gap_is_direct": true, "least_direct_gap_eV": 3.23, "density_g_per_cm3": 1.78, "volume_Å3_per_atom": 9.67, "magnetic_order": "none", "formation_energy_with_spin_orbit_eV_per_atom": -0.133, "band_gap_with_spin_orbit_eV": 3.22, "least_direct_gap_with_spin_orbit_eV": 3.22, "covalent_groups_of_non_metals_per_formula_unit": {"C16H17IO3": 1}, "dimensions_of_bonding": 0, "is_polar": false, "nearest_neighbours_Å": {"C–H": 1.08, "C–O": 1.21, "C–C": 1.33, "C–I": 2.08}, "neighbours": {"C1": "1 H at 1.08 Å and 2 C at 1.33 and 1.51 Å (C–C–C 113°)", "C2, C7 and C8": "1 H at 1.09 Å and 3 C at 1.50 to 1.58 Å", "C3": "2 O at 1.40 and 1.41 Å and 2 C at 1.54 and 1.55 Å", "C4": "2 C at 1.33 and 1.50 Å (117° apart) and 1 I at 2.08 Å", "C5 and C12": "3 H at 1.09 Å and 1 O at 1.43 Å", "C6": "1 O at 1.21 Å and 2 C at 1.51 and 1.55 Å", "C9": "2 H at 1.09 Å (107° apart) and 2 C at 1.54 Å (C–C–C 111°)", "C10, C13, C14, C15 and C16": "1 H at 1.08 to 1.09 Å and 2 C at 1.39 to 1.40 Å (C–C–C 119 to 121°)", "C11": "3 C (2 at 1.40 and 1 at 1.51 Å)", "H1, H2, H3, H4, H5, H6, H7, H8, H9, H10, H11, H12, H13, H14, H15, H16 and H17": "1 C at 1.08 to 1.09 Å", "O1 and O2": "2 C at 1.40 to 1.43 Å (114 to 116° apart)", "O3": "1 C at 1.21 Å", "I": "1 C at 2.08 Å"}, "lowest_mixture_of_other_formulas": [{"formula": "C", "share_of_atoms": 0.365}, {"formula": "CH4", "space_group": "I-43m", "share_of_atoms": 0.338, "formation_energy_eV_per_atom": -0.258, "structure_is_from": "the Materials Project"}, {"formula": "(H3O)I·2H2O", "space_group": "Cc", "share_of_atoms": 0.297, "formation_energy_eV_per_atom": -0.923, "structure_is_by_analogy": true}], "energy_above_that_mixture_meV_per_atom": 228}, "structure": {"cell": {"a": 7.533, "b": 10.038, "c": 10.569, "alpha": 78.79, "beta": 74.4, "gamma": 69.23}, "sites": [["C", "2i", 0.0021, 0.1463, 0.3625], ["C", "2i", 0.0173, 0.2372, 0.4544], ["C", "2i", 0.0304, 0.4233, 0.2529], ["C", "2i", 0.0865, 0.7767, 0.7338], ["C", "2i", 0.1246, 0.3314, 0.8148], ["C", "2i", 0.1272, 0.3347, 0.3685], ["C", "2i", 0.1532, 0.6171, 0.7352], ["C", "2i", 0.1945, 0.6651, 0.4858], ["C", "2i", 0.2917, 0.5792, 0.6008], ["C", "2i", 0.2882, 0.7814, 0.2573], ["C", "2i", 0.2989, 0.7602, 0.3901], ["C", "2i", 0.3207, 0.4266, 0.087], ["C", "2i", 0.3641, 0.8798, 0.1685], ["C", "2i", 0.3945, 0.8361, 0.4304], ["C", "2i", 0.4511, 0.959, 0.2108], ["C", "2i", 0.469, 0.9351, 0.3415], ["H", "2i", 0.0746, 0.3577, 0.9167], ["H", "2i", 0.0602, 0.0307, 0.3756], ["H", "2i", 0.0931, 0.1751, 0.5322], ["H", "2i", 0.1103, 0.2283, 0.8104], ["H", "2i", 0.178, 0.5917, 0.4293], ["H", "2i", 0.2217, 0.5609, 0.8177], ["H", "2i", 0.2172, 0.7211, 0.2249], ["H", "2i", 0.2775, 0.3244, 0.7787], ["H", "2i", 0.2848, 0.5434, 0.0699], ["H", "2i", 0.3289, 0.4648, 0.5952], ["H", "2i", 0.353, 0.8958, 0.0661], ["H", "2i", 0.4259, 0.6001, 0.5961], ["H", "2i", 0.3976, 0.3808, -0.0057], ["H", "2i", 0.4133, 0.384, 0.1588], ["H", "2i", 0.4116, 0.8178, 0.5314], ["H", "2i", 0.4588, 0.0058, 0.6257], ["H", "2i", 0.4948, 0.9614, 0.8573], ["O", "2i", 0.0069, 0.4338, 0.7307], ["O", "2i", 0.1489, 0.3859, 0.1284], ["O", "2i", 0.2747, 0.3437, 0.3861], ["I", "2i", 0.1349, 0.8712, 0.8748]], "relaxed_in": "r²SCAN+rVV10", "before_relaxation": {"source": "a measured one from the Crystallography Open Database", "space_group": "P-1", "cell": {"a": 7.541, "b": 10.227, "c": 10.666, "alpha": 79.51, "beta": 74.21, "gamma": 70.69}, "sites": [["C", "2i", 0.0015, 0.1476, 0.3605], ["C", "2i", 0.0156, 0.2359, 0.4519], ["C", "2i", 0.032, 0.4165, 0.2564], ["C", "2i", 0.0811, 0.7803, 0.7334], ["C", "2i", 0.1144, 0.3458, 0.8077], ["C", "2i", 0.1253, 0.3324, 0.3687], ["C", "2i", 0.1481, 0.6257, 0.7331], ["C", "2i", 0.191, 0.6719, 0.4895], ["C", "2i", 0.2881, 0.5924, 0.6011], ["C", "2i", 0.2926, 0.7745, 0.2625], ["C", "2i", 0.2979, 0.7617, 0.3917], ["C", "2i", 0.3249, 0.4164, 0.0972], ["C", "2i", 0.3753, 0.8626, 0.172], ["C", "2i", 0.3927, 0.8388, 0.4273], ["C", "2i", 0.4653, 0.9415, 0.2082], ["C", "2i", 0.475, 0.9284, 0.3352], ["H", "2i", 0.0451, 0.3552, 0.8972], ["H", "2i", 0.05, 0.048, 0.381], ["H", "2i", 0.084, 0.175, 0.523], ["H", "2i", 0.134, 0.2538, 0.7871], ["H", "2i", 0.184, 0.621, 0.445], ["H", "2i", 0.189, 0.585, 0.802], ["H", "2i", 0.216, 0.736, 0.238], ["H", "2i", 0.2372, 0.3611, 0.7955], ["H", "2i", 0.3009, 0.5145, 0.0976], ["H", "2i", 0.321, 0.511, 0.599], ["H", "2i", 0.363, 0.87, 0.094], ["H", "2i", 0.391, 0.624, 0.609], ["H", "2i", 0.3915, 0.3898, 0.0109], ["H", "2i", 0.4027, 0.366, 0.1583], ["H", "2i", 0.404, 0.83, 0.515], ["H", "2i", 0.464, 0.025, 0.645], ["H", "2i", 0.471, 0.994, 0.867], ["O", "2i", 0.006, 0.4458, 0.7236], ["O", "2i", 0.1474, 0.3852, 0.1335], ["O", "2i", 0.2681, 0.3441, 0.3869], ["I", "2i", 0.1238, 0.8724, 0.8752]]}}, "measured": ["The calculation began from the structure of COD 7153925 (Surasani et al., Organic & biomolecular chemistry, 2014, doi:10.1039/c4ob00856a)."], "notes_on_the_results": {"notes": ["DFT reaches this structure both by itself and after a learned potential has taken the relaxation's first steps. No distortion of lower symmetry was looked for, except any that an order of spins or orbitals brings, so the crystal may be unstable against one.", "The strongest bonds, judged by their lengths, form separate C₁₆H₁₇O₃I groups, and the shortest contact between those is H–H at 2.26 Å. Between atoms other than H it is C–C at 3.33 Å.", "No moments survive from a start with parallel spins.", "The band gap is direct, at the zone-boundary point k = (0.5, 0, 0). Here k is in the reciprocal axes of the conventional cell."]}, "run_times": {"relaxation_and_ground_state": ["The learned potential PET-MAD, first guess at the structure, which DFT may not use (74 atoms): 38 s on 4 vCPUs (Intel Xeon).", "r²SCAN+rVV10 single point, 3 runs (74 atoms, 12 k-points): from 11 s to 14 s (spin-polarised) on 16 vCPUs, summing to 37 s.", "r²SCAN+rVV10 relaxation, 4 runs (74 atoms): from 9 s (12 k-points, 2 steps) to 33 s (12 k-points, 14 steps) on 16 vCPUs (AMD EPYC), summing to 86 s.", "r²SCAN+rVV10 single point with band energies, 3 runs (74 atoms, 12 k-points): from 10 s (bands at 15 k-points) to 27 s (bands at 96 k-points) on 16 vCPUs (AMD EPYC), summing to 54 s.", "r²SCAN+rVV10+SOC single point with band energies (74 atoms, 12 k-points, bands at 15 k-points): 27 s on 16 vCPUs (AMD EPYC).", "Together these used 57 vCPU-minutes."]}}